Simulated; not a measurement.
{"formula": "C10H6Br2Cl2CuI2N2", "space_group": "C2/c", "property": "orbital make-up of the electronic states", "method": {"name": "r²SCAN+rVV10, with Löwdin's projections of the states", "program": "our DFT code", "known_error": "In our tests on 61 crystals, our DFT code and VASP agreed within 0.05 eV on a centre and 1 point on a share nine times in ten, but another choice of orbitals often changes a share by 10 to 60% of itself, and typically moves a centre by 0.1 eV, or by 0.3 for an early metal's d and 0.7 for a metal's p."}, "notes": ["Our DFT code projects the states on free atoms' orbitals, made orthogonal by Löwdin's method, and our own script averages over energy, so counts and shares are approximate.", "A shell's centre is the mean energy of the middle 80% of its filled states, over all its element's atoms, and its marks are the means around their 10% and 90% points. Its count includes its share of the bonds, so a formally empty shell has one too.", "Energies are from the valence-band top, and states are counted down to −12 eV. A shell may have gaps between its marks, so its centre is a mean and needn't be a level. Weight in a distant band can pull a mark far out, and the centre too.", "The shares of the highest filled and the lowest empty state are means over any states that are degenerate with them. Those within 0.3 eV can differ, since a flatter band nearby can outweigh that state.", "The rest of the states lies in shells that aren't named, such as most elements' outer s, or in no orbital, as between the atoms. Most metals' empty p shells aren't projected on, so their neighbours' counts and shares take in part of that weight.", "These states are calculated without spin–orbit coupling, which would split Br 4p and I 5p.", "The remaining notes are on the crystal's structure and ground state.", "Without a U, the gap in r²SCAN+rVV10 of a compound with moments on an open d shell can be several times too narrow.", "r²SCAN+rVV10 can choose the wrong magnetic order, or give one to a crystal that really has none."], "caution": "Some of these results are doubtful; see the notes after them.", "values": {"filled_shells": {"Cu 3d": {"electrons_per_atom": 9.3, "centre_eV": -2.24, "lower_mark_eV": -3.9, "upper_mark_eV": -0.6}, "C 2p": {"electrons_per_atom": 2.7, "centre_eV": -5.22, "lower_mark_eV": -9.9, "upper_mark_eV": -1.6}, "N 2p": {"electrons_per_atom": 3.4, "centre_eV": -5.13, "lower_mark_eV": -9.4, "upper_mark_eV": -1.8}, "H 1s": {"electrons_per_atom": 0.7, "centre_eV": -6.16, "lower_mark_eV": -10.3, "upper_mark_eV": -3.5}, "I 5p": {"electrons_per_atom": 4.9, "centre_eV": -1.46, "lower_mark_eV": -4.3, "upper_mark_eV": -0.3}, "Br 4p": {"electrons_per_atom": 4.9, "centre_eV": -2.55, "lower_mark_eV": -5.7, "upper_mark_eV": -0.9}, "Cl 3p": {"electrons_per_atom": 5.6, "centre_eV": -1.55, "lower_mark_eV": -3.4, "upper_mark_eV": -0.6}}, "shares_within_0.3_eV_of_the_valence_band_top_percent": {"I 5p": 38, "C 2p": 25, "Cl 3p": 13, "Br 4p": 9, "Cu 3d": 7, "N 2p": 5, "the rest": 2}, "shares_within_0.3_eV_of_the_conduction_band_bottom_percent": {"Cu 3d": 53, "Cl 3p": 23, "N 2p": 11, "C 2p": 3, "Br 4p": 1, "I 5p": 1, "H 1s": 1, "the rest": 7}, "shares_of_the_highest_filled_state_percent": {"I 5p": 37, "C 2p": 29, "Cl 3p": 13, "Br 4p": 7, "Cu 3d": 7, "N 2p": 4, "the rest": 3}, "shares_of_the_lowest_empty_state_percent": {"Cu 3d": 55, "Cl 3p": 21, "N 2p": 11, "C 2p": 3, "Br 4p": 1, "H 1s": 1, "the rest": 8}, "other_spins_edge_below_the_valence_band_top_eV": 0.02, "other_spins_edge_above_the_conduction_band_bottom_eV": 2.11, "top_and_bottom_have_opposite_spins": true}, "structure": {"cell": {"a": 8.304, "b": 13.065, "c": 14.657, "beta": 90.04}, "sites": [["Cu", "4e", 0, 0.2153, 0.25], ["C", "8f", -0.0005, 0.2598, 0.5728], ["C", "8f", 0.0572, 0.3212, 0.4234], ["C", "8f", 0.0633, 0.3351, 0.517], ["C", "8f", 0.0701, 0.1745, 0.9678], ["C", "8f", 0.0773, 0.1679, 0.0619], ["N", "8f", 0.0125, 0.2403, 0.1159], ["H", "8f", 0.0055, 0.2682, 0.6461], ["H", "8f", 0.1188, 0.4028, 0.5455], ["H", "8f", 0.1349, 0.1048, 0.0968], ["I", "8f", 0.1531, 0.0539, 0.8868], ["Br", "8f", 0.1482, 0.421, 0.3466], ["Cl", "8f", 0.2507, 0.1491, 0.2599]], "relaxed_in": "r²SCAN+rVV10", "starting_structure": "a measured one from the Crystallography Open Database"}, "ground_state": {"method": "r²SCAN+rVV10", "program": "our DFT code", "energy_above_hull_meV_per_atom": 307, "magnetic_order": "ferromagnetic", "kind_of_order_is_decided_in_this_method": false}, "notes_on_the_results": {"notes": ["What a shell has below the lowest energy that is counted, as in the 2s bands of N, O and F, is left out, so its count can be short. That limit may run through a band here, so the marks and centres of H 1s may depend on it.", "The remaining notes are on the crystal's structure and ground state.", "The magnetic order is undecided, since the lowest states are too close to rank with confidence. The spins lie 7.7 Å or more apart and hardly couple, so they would be paramagnetic at all but the lowest temperatures.", "The gap depends on the order: in r²SCAN+rVV10 and on the same k-points, another state, with opposed spins and no net moment, has a gap that is 0.08 eV wider."]}, "run_times": {"this_property": ["Our DFT code, r²SCAN+rVV10 single point with density of states (50 atoms, 48 k-points, 256-point k-mesh for the density of states, spin-polarised): 9.0 min on 16 vCPUs (Intel Xeon)."]}}